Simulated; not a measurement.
{"formula": "Na3OCl", "space_group": "Pm-3m", "property": "refractive index and optical absorption", "method": {"name": "r²SCAN by independent particles, moved to HSE06's gap, without excitons, local fields, phonons or spin–orbit coupling", "program": "dft", "known_error": "In our tests on 54 crystals with direct gaps over 1.2 eV, it missed the refractive index measured below the gap by 3% on average, while Abbe numbers were about a quarter too high, and absorption near the edge was often only half the measured."}, "notes": ["The onsets share the error of HSE06's gap. In our tests on 150 semiconductors to which it gave 1 to 4 eV, HSE06 missed the measured gap by 0.3 eV on average, and was up to about 1 eV too narrow in ionic ones.", "The remaining notes are on the crystal's structure and ground state.", "The gap in r²SCAN is typically 20 to 30% too narrow, by our tests."], "values": {"refractive_index_at_long_wavelengths": 1.61, "electronic_permittivity": 2.58, "refractive_index_at_589_nm": 1.64, "abbe_number": 22, "onset_of_direct_absorption_at_1_per_μm_eV": 3.59, "onset_above_band_gap_eV": 0.01, "onset_of_direct_absorption_at_10_per_μm_eV": 4.9, "direct_absorption_at_589_nm_per_μm": 0, "efficiency_of_an_ideal_solar_cell_0.5_μm_thick_by_direct_absorption_percent": 0.9}, "structure": {"cell": {"a": 4.466}, "sites": [["Na", "3c", 0, 0.5, 0.5], ["O", "1b", 0.5, 0.5, 0.5], ["Cl", "1a", 0, 0, 0]], "relaxed_in": "r²SCAN", "starting_structure": "a measured one from the Crystallography Open Database"}, "ground_state": {"method": "r²SCAN", "program": "dft", "energy_above_hull_meV_per_atom": 7, "magnetic_order": "none"}, "notes_on_the_results": {"notes": ["Every transition is moved up by 0.84 eV, which makes the least direct gap 3.58 eV, as in HSE06. That is also its band gap.", "The transition across r²SCAN's least direct gap, at Γ, is allowed: its Kane energy 2|p|²/m is 2.96 eV, as a mean over polarisations. That is summed over the 3 transitions within about 0.03 eV of the lowest.", "Up to 11 eV, the mean ε₂, smoothed, has peaks of 2.6 at 7.3 eV, 3.7 at 9.5 eV and 4.1 at 10.5 eV."]}, "run_times": {"this_property": ["HSE06 single point with band energies (5 atoms, 5×5×5 k-mesh, bands at 3 k-points): 7 s on 16 vCPUs (AMD EPYC).", "r²SCAN single point with independent-particle optics, 2 runs (5 atoms, 256 k-points): 4 s (1 k-point for the optics, 10 empty bands) and 10 s (19 empty bands) on 4 vCPUs (AMD EPYC).", "Together these used 2.8 vCPU-minutes."]}}